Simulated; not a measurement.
{"formula": "Cs2Ni3S4", "space_group": "P6_3/mmc", "property": "point defect", "of": {"defect": "interstitial H"}, "method": {"name": "r²SCAN+rVV10 supercell at one k-point, searched from several starting structures in PBEsol, corrected for its size, and set against HSE06's band edges", "program": "VASP 6.6.1, with our DFT code for the band edges and the permittivity, and pydefect 0.10.1 for the correction"}, "notes": ["Charges from +1 to −1 were calculated, in a supercell of 54 atoms whose images lie 10.1 Å apart. There, at one mean-value k-point, away from Γ, VASP relaxed 14 defect structures with PBEsol, and then, with r²SCAN+rVV10, the best at each charge that the defect held. A relaxation stops, often at its first step in the second functional, once it is predicted to gain under 4 meV more in the first or 8 meV in the second, and that gain is counted. One that runs out of steps may have up to 50 meV left. The size correction (after Kumagai and Oba) uses a static permittivity of 6.4 to 8.9 by axis.", "H₂ is taken as no richer than at 1000 K and 1 bar, and all else is at 0 K. Steam and hydrogen's other gaseous compounds are counted only as solids at 0 K, so in a crystal that hydrogen reduces easily the true formation energy is higher.", "The remaining notes are on the crystal's structure and ground state.", "The gap in r²SCAN+rVV10 is typically 20 to 30% too narrow, by our tests."], "caution": "Some of these results are doubtful; see the notes after them.", "values": {"host_band_gap_eV": 2.38, "stable_charges": null, "transition_levels": [{"charges": "+1/0", "above_valence_band_eV": null, "below_conduction_band_eV": null}, {"charges": "0/-1", "above_valence_band_eV": 2.02, "below_conduction_band_eV": 0.36}], "formation_energy_with_fermi_level_at_valence_band_top_eV": {"+1": null, "0": 1.59, "-1": 3.61}, "formation_energy_with_fermi_level_in_mid_gap_eV": 1.59, "growth_for_these_energies": {"favours_the_defect": "most", "chemical_potentials_from_elements_at_0_K_eV": {"H": -0.71}, "in_equilibrium_with": ["H₂ gas at 1000 K and 1 bar"]}, "unpaired_electrons": {"+1": 0, "0": 1, "-1": 2}}, "structure": {"cell": {"a": 5.81, "c": 14.951}, "sites": [["Cs", "4f", "1/3", "2/3", 0.0877], ["Ni", "6h", 0.8337, 0.6674, 0.25], ["S", "4e", 0, 0, 0.1548], ["S", "4f", "1/3", "2/3", 0.6548]], "relaxed_in": "r²SCAN+rVV10", "starting_structure": "a calculated one from the Materials Project"}, "ground_state": {"method": "r²SCAN+rVV10", "program": "our DFT code", "energy_above_hull_meV_per_atom": 0, "magnetic_order": "none"}, "notes_on_the_results": {"notes": ["Aligned by the mean electrostatic potential, HSE06's valence-band top lies 0.76 eV below r²SCAN+rVV10's, and its conduction-band bottom 0.53 eV above r²SCAN+rVV10's, whose gap is 1.09 eV with the supercell's settings. Unless it is said below, a deep level stays put while those edges move, so its depth changes by that edge's shift.", "At a charge of +1, it has 2 Ni at 1.62 Å. At a charge of 0, with one unpaired electron and 61% of the atoms' spin on one Ni, it has 2 Ni at 1.57 to 1.66 Å. At a charge of −1, with two unpaired electrons and 69% of the atoms' spin on one Ni, it has 1 Ni at 1.56 Å.", "The following capture's numbers are only for information, and aren't settled, since the energy of one of its two charges isn't. At a charge of +1 the defect can capture an electron from the conduction-band bottom, which frees 1.28 eV. The atoms then move, and give 0.28 eV to phonons, so the emission peaks at 1.00 eV. Of that relaxation, 0.04 eV is the correction for the cell's size, mostly for the ions' polarisation beyond it. The motion and its forces are only those within the cell. By the forces that set off that motion, the phonons' mean energy is 37 meV, and so the Huang–Rhys factor is 7.8. That makes the band 0.24 eV wide at half its height in the cold, and 0.31 eV at 300 K. The two states' parabolas cross 0.88 eV up, which is the classical barrier to capture without light. Any error in HSE06's gap passes into these energies. The atoms' path between the two charges isn't known, so the phonons' energy, the Huang–Rhys factor and the barrier can't be trusted. In our tests in GaN, this method's emission peaks were 0.15 to 0.9 eV too low.", "This method gives each carrier all of its band edge's move from r²SCAN to HSE06, or none of it, though a carrier may really take a part. Carriers that several atoms near the defect share are given none, which may leave the calculated state too low at a charge of +1. So the energy at a charge of +1 turns on that, and isn't settled. That leaves the list of stable charges and the level (+1/0) unsettled.", "These numbers aren't settled, and are only for information. The charges that came out stable are +1, 0 and −1. With the Fermi level at the valence-band top, the formation energy came out at 0.49 eV at a charge of +1. Counted from the valence-band top, the runs put the level (+1/0) at 1.10 eV.", "The level (0/−1) lies inside r²SCAN's own conduction band, and would leave the gap if it moved with that edge to HSE06's. Each charge's spin was chosen at a k-point that splits degenerate levels, and in PBEsol unless another came close there, so a higher one may be the true one. Only its likeliest places were calculated, so a lower one may have been missed. Only the nearest neighbours are listed, so longer bonds may be left out.", "Another form of this crystal is 3 meV per atom lower, so this one may be unstable to a distortion that this supercell can't hold."], "on_the_method": {"known_error": "This sort of defect wasn't checked systematically, but donors' levels deeper than 0.1 eV were 0.4 eV from measured ones on average, and anion vacancies' 0.6 eV; formation energies were 0.5 eV off for Schottky and Frenkel pairs, nearly all in halides, and a like calculation of neutral oxygen vacancies was 0.8 eV off."}}, "run_times": {"this_property": ["Our DFT code, r²SCAN single point, 2 runs (18 atoms): 14 s (32 k-points) and 19 s (147 k-points) on 4 vCPUs (AMD EPYC).", "Our DFT code, r²SCAN single point with band energies, 3 runs (18 atoms, 32 k-points): from 10 s (bands at 33 k-points) to 11 s (bands at 42 k-points) on 16 vCPUs (AMD EPYC), summing to 31 s.", "Our DFT code, HSE06 single point with band energies (18 atoms, 50 k-points, bands at 3 k-points): 3.4 min on 16 vCPUs (AMD EPYC).", "Our DFT code, r²SCAN single point with band energies (18 atoms, 50 k-points, bands at 4 k-points): 12 s on 4 vCPUs (AMD EPYC).", "Our DFT code, r²SCAN DFPT Γ-point phonons, permittivity and Born charges with their ground state (18 atoms, 81 k-points, further k-points of its own for the field's response): 85 s on 16 vCPUs (AMD EPYC).", "pydefect, finite-size charge corrections, 17 runs: 2 to 3 s each on 4 vCPUs (AMD EPYC), summing to 40 s.", "Its runs, timed or not, include those on the perfect crystal, and any on an element, but not those behind its hull of competing phases."]}}